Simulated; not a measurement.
{"formula": "GaSe", "space_group": "P6_3/mmc", "property": "self-trapping of a carrier as a small polaron", "of": {"carrier": "electron"}, "method": {"name": "r²SCAN+rVV10 supercell at one k-point, searched from several distortions in PBEsol, with the carrier's self-interaction avoided by taking its energy from an orbital of the distorted, neutral cell and its forces from a run with a twentieth of it, and corrected for the cell's size", "program": "VASP 6.6.1, with our DFT code for the permittivities, and pydefect 0.10.1 for the correction", "known_error": "In 34 cases in oxides and halides, of which only three were free holes, it agreed with measurement on whether a carrier traps itself."}, "notes": ["A starting distortion around a single atom was calculated for Ga, and for no other element.", "The remaining notes are on the crystal's structure and ground state.", "The gap in r²SCAN+rVV10 is typically 20 to 30% too narrow, by our tests."], "structure": {"cell": {"a": 3.754, "c": 16.115}, "sites": [["Ga", "4f", "1/3", "2/3", 0.1745], ["Se", "4f", "1/3", "2/3", 0.6027]], "relaxed_in": "r²SCAN+rVV10", "starting_structure": "a measured one from the Crystallography Open Database"}, "values": {"trapping_energy_eV": 0.0}, "ground_state": {"method": "r²SCAN+rVV10", "program": "our DFT code", "energy_above_hull_meV_per_atom": 0, "magnetic_order": "none"}, "notes_on_the_results": {"notes": ["The supercell has 56 atoms, and its images lie 9.9 Å apart. In that cell, at one mean-value k-point, away from Γ, VASP relaxed two starting distortions with PBEsol, in which none bound the electron, and then the likeliest that hadn't stayed localised with r²SCAN+rVV10. In r²SCAN+rVV10, at that k-point, the undistorted cell's lowest empty orbital is 59% on Ga and 41% on Se, counting only what lies within spheres about the atoms, which would miss much of it if it is s-like.", "No self-trapped electron was found. Held on and around one Ga (one with 1 Ga and 3 Se neighbours), it costs 0.4 eV more than a free one in PBEsol. From the likeliest other starting structure it spread too far to count as localised in both functionals, even when the forces that it exerts on the atoms were artificially increased. So the trapping energy is given as 0. A large polaron, wider than the cell, isn't ruled out."]}, "run_times": {"this_property": ["Our DFT code, r²SCAN single point, 2 runs (8 atoms): 7 s (72 k-points) and 7 s (300 k-points) on 4 vCPUs (AMD EPYC).", "Our DFT code, r²SCAN single point with band energies, 2 runs (8 atoms, 72 k-points): 6 s (bands at 8 k-points) and 11 s (bands at 56 k-points) on 4 vCPUs (AMD EPYC).", "Our DFT code, r²SCAN DFPT Γ-point phonons, permittivity and Born charges with their ground state (8 atoms, 128 k-points, 432-point k-mesh for the density and further k-points of its own for the field's response): 32 s on 16 vCPUs (AMD EPYC).", "pydefect, finite-size charge corrections, 2 runs: 3 to 7 s each on 4 vCPUs (AMD EPYC)."]}}